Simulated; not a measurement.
{"formula": "Ti4Mn3Ir", "space_group": "Pmmm", "property": "Bader charges", "method": {"name": "r²SCAN, with Bader's analysis of the density", "program": "our DFT code", "known_error": "In our tests on over 100 crystals, our DFT code's and VASP's mean charges of an element differed by 0.01 e in the median, and by about 0.3 e at most, in perchlorates, where our DFT code's match a calculation with all the electrons."}, "notes": ["Sites are numbered by element in the order of the structure's list, and are given only where an element's atoms differ by 0.05 e or more.", "A Bader charge is not an oxidation state: in a salt it's usually smaller, and in an alloy it also counts how the atoms share the space.", "Our own script averages the atoms' charges, and gives any maximum of the density on a bond between two like atoms of a non-metal or metalloid to those atoms.", "Electrons between the atoms, as in an electride, count as an atom's unless the density has a maximum there.", "The values leave out spin–orbit coupling.", "The remaining notes are on the crystal's structure and ground state.", "r²SCAN can give a metal moments that are too large, or that the real one lacks, and can choose the wrong order."], "structure": {"cell": {"a": 3.014, "b": 4.304, "c": 8.472}, "sites": [["Ti", "1a", 0, 0, 0], ["Ti", "1c", 0, 0, 0.5], ["Ti", "2r", 0, 0.5, 0.2402], ["Mn", "1f", 0.5, 0.5, 0], ["Mn", "2s", 0.5, 0, 0.2484], ["Ir", "1h", 0.5, 0.5, 0.5]], "relaxed_in": "r²SCAN", "starting_structure": "a calculated one from the Alexandria database"}, "values": {"mean_charges_e": {"Ti": 1.25, "Mn": -0.99, "Ir": -2.03}, "charges_of_unlike_sites_e": {"Ti1": 1.17, "Ti2": 1.36, "Ti3": 1.24, "Mn1": -1.19, "Mn2": -0.89}, "mean_basin_volumes_Å3": {"Ti": 9.8, "Mn": 16.2, "Ir": 22.3}}, "ground_state": {"method": "r²SCAN", "program": "our DFT code", "energy_above_hull_meV_per_atom": 14, "magnetic_order": "ferrimagnetic"}, "run_times": {"this_property": ["Our DFT code, r²SCAN single point with Bader charges (8 atoms, 768 k-points, spin-polarised): 64 s on 16 vCPUs (Intel Xeon)."]}}